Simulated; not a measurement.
{"formula": "Na2SrMgBi2", "space_group": "Pmc2_1", "property": "band gap", "method": {"name": "HSE06, without phonons or spin–orbit coupling, but for the values that name the coupling", "program": "dft", "known_error": "In our tests on 56 compounds of Tl, Pb or Bi, HSE06 without spin–orbit coupling missed the measured gap by 0.5 eV on average, and was usually too wide."}, "notes": ["The change that spin–orbit coupling makes to the gap is from HSE06 made self-consistent with it.", "In our tests on 16 gaps under 4 eV, HSE06 with the coupling was 0.2 eV narrower than measured on average, and it can be 1 eV narrower in an ionic crystal."], "caution": "Some of these results are doubtful; see the notes after them.", "values": {"band_gap_eV": 0.47, "gap_type": "direct", "valence_top_at": "Γ", "conduction_bottom_at": "Γ", "least_direct_gap_eV": 0.47, "band_gap_with_spin_orbit_eV": 0.0}, "structure": {"cell": {"a": 4.89, "b": 9.221, "c": 8.175}, "sites": [["Na", "2a", 0, 0.1654, 0], ["Na", "2b", 0.5, 0.0796, 0.3236], ["Sr", "2a", 0, 0.442, 0.3619], ["Mg", "2b", 0.5, 0.3103, 0.7071], ["Bi", "2a", 0, 0.1569, 0.6147], ["Bi", "2b", 0.5, 0.376, 0.0762]], "relaxed_in": "r²SCAN+rVV10", "starting_structure": "a calculated one, made by putting other elements into a structure from the Materials Project or the Crystallography Open Database and relaxing it with the learned potential PET-OMat"}, "ground_state": {"method": "r²SCAN+rVV10", "program": "dft", "energy_above_hull_meV_per_atom": 0, "band_gap_eV": 0.49, "band_gap_with_spin_orbit_eV": 0.0, "magnetic_order": "none"}, "notes_on_the_results": {"notes": ["With the coupling, any gap is under 0.05 eV."]}, "run_times": {"this_property": ["HSE06 single point with band energies, 3 runs (12 atoms, bands at 3 k-points): from 29 s (18 k-points) to 42 s (45 k-points) on 16 vCPUs (Intel Xeon), summing to 1.7 min.", "HSE06+SOC single point with band energies (12 atoms, 45 k-points, bands at 1 k-point): 2.8 min on 32 vCPUs (Intel Xeon).", "Together these used 1.9 vCPU-hours."]}}